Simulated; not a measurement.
{"formula": "Y3ZrZn4", "space_group": "P4/mmm", "property": "surface energy and work function", "of": {"face": "(1 0 0)", "terminations": ["Y3Zr, with 4 Zn at 1.76 Å beneath it as cut", "4 Zn, with Y3Zr at 1.76 Å beneath it as cut"]}, "method": {"name": "r²SCAN on a slab", "program": "dft", "known_error": "In our r²SCAN tests on four faces of Fe and Ni, work functions were 0.25 to 1.0 eV too low, and Fe's mean surface energy matched measurement; other magnets' are untested."}, "notes": ["The slab was started in the crystal's magnetic order, and no other was tried at the face.", "The surface stress is rough: in our test on one face of a metal, it went from 0.8 to 1.9 N/m with the mesh and the thickness.", "The cut breaks 24.5 Y–Zn (3.07 to 3.10 Å), 8.2 Zr–Zn (2.90 Å), 6.1 Y–Y (3.52 Å) and 2.0 Zr–Zr (3.52 Å) bonds per nm², for the two new faces together.", "The slab's two sides differ, so its energy and stress are their means, and any pair of numbers is in the order of the terminations.", "The slab is bare and stoichiometric. A learned potential (PET-OMat) chose its cut and starting positions, from which r²SCAN relaxed it, with its middle held. A reconstruction may have been missed, and no other thickness was tried."], "caution": "The crystal's structure or ground state is in some doubt; see the notes after the results.", "structure": {"cell": {"a": 3.515, "c": 13.907}, "sites": [["Y", "1a", 0, 0, 0], ["Y", "2g", 0, 0, 0.2598], ["Zr", "1b", 0, 0, 0.5], ["Zn", "2h", 0.5, 0.5, 0.13], ["Zn", "2h", 0.5, 0.5, 0.3925]], "relaxed_in": "r²SCAN", "starting_structure": "a calculated one from the Alexandria database", "slab": {"atoms": 96, "thickness_A": 10.5, "surface_cell": {"a": 7.03, "b": 28.04, "gamma": 97.2}}}, "values": {"mean_surface_energy_J_per_m2": 1.48, "work_function_eV": [3.37, 4.16], "mean_tensile_surface_stress_averaged_over_directions_N_per_m": 1.0, "outer_atoms_move_out_from_slab_middle_A": [{"Y": -0.05, "Zr": -0.32}, {"Zn": {"least": -0.1, "greatest": 0.02}}]}, "ground_state": {"method": "r²SCAN", "program": "dft", "energy_above_hull_meV_per_atom": 21, "magnetic_order": "antiferromagnetic"}, "notes_on_the_results": {"notes": ["The remaining notes are on the crystal's structure and ground state.", "DFT often gives a metal weak moments that the real one lacks, so this one's may not be real."]}, "run_times": {"this_property": ["The learned potential PET-OMat, first guess at the structure, which DFT may not use (32 atoms): 8 s on 4 vCPUs (AMD EPYC).", "The learned potential PET-OMat, screening and relaxations of candidate slabs, 4 runs: from 10 s (at most 120 atoms) to 2.2 min (at most 96 atoms, 3 faces) on 16 vCPUs (AMD EPYC), summing to 4.9 min.", "r²SCAN relaxation in a fixed cell, 2 runs (32 atoms, 64 k-points, spin-polarised, cell with vacuum): 72 s (3 steps) and 3.4 min (4 steps) on 16 vCPUs.", "r²SCAN relaxation in a fixed cell, 4 runs (96 atoms, 12 k-points, spin-polarised, cell with vacuum): from 41 min to 2.1 h (both of those: 13 steps) on 32 vCPUs (Intel Xeon), summing to 5.1 h.", "r²SCAN single point, 6 runs (spin-polarised): from 37 s (32 atoms, 121 k-points, cell with vacuum) to 22 min (96 atoms, 16 k-points, cell with vacuum) on 16 vCPUs, summing to 44 min.", "r²SCAN single point, 3 runs (96 atoms, 16 k-points, spin-polarised, cell with vacuum): 33 to 48 min each on 32 vCPUs (Intel Xeon), summing to 1.9 h.", "r²SCAN relaxation in a fixed cell, with its SCF unconverged, 2 runs (96 atoms, 12 k-points, spin-polarised, cell with vacuum): 2.6 h and 14 h (3 steps) on 32 vCPUs (Intel Xeon).", "r²SCAN relaxation in a fixed cell, out of memory (96 atoms, 12 k-points, spin-polarised, cell with vacuum): 6 s on 32 vCPUs (Intel Xeon).", "Together these used 779 vCPU-hours.", "These runs were for 7 cuts of its faces together."]}}